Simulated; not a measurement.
{"formula": "YTiGe", "space_group": "P4/nmm", "property": "magnetic ground state among collinear orders", "method": {"name": "r²SCAN", "program": "dft", "known_error": "On metals with no moment on V to Ni or in an f shell in our tests, it told rightly whether a magnet has a net moment or is an antiferromagnet in 4 of 7, gave moments to 7 of 18 that have no magnetic order, and made weak magnets' moments several times too large."}, "notes": ["The moments are spins alone, and a site's is that within a sphere whose radius is about 0.4 of its atom's shortest bond.", "r²SCAN can give a metal moments that are too large, or that the real one lacks, and can choose the wrong order."], "caution": "Some of these results are doubtful; see the notes after them.", "values": {"magnetic_order": "ferromagnetic", "kind_of_order_is_decided_in_this_method": true, "net_moment_μB_per_formula_unit": 0.47, "magnetisation_T": 0.087, "site_moments_μB": {"Y": -0.17, "Ti": 0.75}, "spin_polarisation_at_fermi_level_percent": -35, "list_of_orders": [{"order": "parallel spins", "energy_meV_per_magnetic_atom": 0}, {"order": "spins opposed in none of the Ti–Ti pairs at 2.86 Å, none at 4.04 Å and half at 7.74 Å", "energy_meV_per_magnetic_atom": 19.9}, {"order": "spins opposed in 1/4 of the Ti–Ti pairs at 2.86 Å, half at 4.04 Å and none at 7.74 Å", "energy_meV_per_magnetic_atom": 39}, {"order": "spins opposed in none of the Ti–Ti pairs at 2.86 Å, none at 4.04 Å and all at 7.74 Å", "energy_meV_per_magnetic_atom": 42}]}, "structure": {"origin_choice": 2, "cell": {"a": 4.044, "c": 7.738}, "sites": [["Y", "2c", 0.25, 0.25, 0.3481], ["Ti", "2a", 0.75, 0.25, 0], ["Ge", "2c", 0.25, 0.25, 0.7593]], "relaxed_in": "r²SCAN", "starting_structure": "a measured one from the Crystallography Open Database"}, "ground_state": {"method": "r²SCAN", "program": "dft", "energy_above_hull_meV_per_atom": 0}, "notes_on_the_results": {"notes": ["By their coarse meshes of k-points, the list's energies can be several meV off.", "The polarisation is averaged over about 0.1 eV, and is negative since it favours the minority spin.", "This is the lowest state found from 11 collinear starts. The list's distances and energies, per Ti, are from rougher runs with fewer k-points, on the structure relaxed from parallel spins. With the two compared states relaxed and with the full k-points, the best other state of short period lies 38 meV per Ti higher. An order that turns over less often, as with two layers up and two down, lies closer to parallel spins, at +18.6 meV per Ti with the full k-points, but isn't counted as the best other state. The list leaves out further states, from +73 up."]}}